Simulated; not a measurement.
{"formula": "Ba3ThSe7", "space_group": "Imm2", "property": "the gap in a hybrid that is tuned to an exact condition in this crystal", "method": {"name": "an optimally tuned hybrid, starting from the crystal as relaxed in r²SCAN+rVV10", "program": "Our DFT code; Quantum ESPRESSO 7.5 and the patched development version 8.0dev_s227 for the tuning; Wannier90 4.0.3", "run_in": "an optimally tuned hybrid with spin–orbit coupling", "in_general": "It is a PBE-based variant of Wing et al.'s hybrid (arXiv:2012.03278). Exact exchange has a share 1/ε∞ at long range. At short range it is tuned until removing an electron from a valence Wannier function costs its level's depth. Elements beyond Ni bring spin–orbit coupling. On 16 simple solids' measured cells, ours missed measured gaps by 0.13 eV on average, 0.4 at worst, allowing for omitted zero-point motion. Quantum ESPRESSO gives the energies, Wannier90 the function, pydefect the images' term and our DFT code the bands. Our own scripts find the share and the function's level and spread, and take spin–orbit coupling and off-mesh edges from a simpler hybrid.", "caveats": ["With r²SCAN's permittivity in place of a hybrid's, this version's gaps lay 0.1 eV under the published method's on average in 16 solids, and 0.3 eV under at most."]}, "notes": ["The share at short range was tuned on a Wannier function of the topmost isolated valence bands (19 per formula unit), the one whose mean level was highest in a first trial. Its centre is at Se, and its spread is 2.83 Å²."], "caution": "Some of these results are doubtful; see the notes after them.", "values": {"band_gap_by_the_optimally_tuned_hybrid_in_eV": 2.29, "excess_of_the_least_direct_gap_over_the_band_gap_by_the_optimally_tuned_hybrid_in_eV": 0.03, "tuned_share_of_exact_exchange_at_short_range_in_%": 35.9, "spread_of_the_Wannier_function_that_it's_tuned_on_in_Å²": 2.83}, "structure": {"cell": {"a": 5.825, "b": 12.484, "c": 9.534}, "sites": [["Ba", "2a", 0, 0, 0], ["Ba", "4d", 0, 0.2605, 0.2917], ["Th", "2b", 0, 0.5, 0.9072], ["Se", "2a", 0, 0, 0.3493], ["Se", "4c", 0.2955, 0, 0.699], ["Se", "4d", 0, 0.2664, 0.9479], ["Se", "4d", 0, 0.4046, 0.6113]], "relaxed_in": "r²SCAN+rVV10", "starting_structure": "a calculated one from the Materials Project"}, "notes_on_the_results": {"notes": ["The crystal as relaxed in r²SCAN+rVV10 was calculated, with no atom moved, in a hybrid based on PBE whose share of exact exchange changes smoothly with the distance between electrons, from one value to another, and is half-way at 1.3 Å. That distance, set by a range parameter of 0.2 per bohr, is held fixed. Quantum ESPRESSO and Wannier90 tuned the share, and our DFT code gave the bands. For Th the tuning used an in-house norm-conserving pseudopotential, which we checked against VASP.", "At long range the share is 16.9%, the inverse of the electronic permittivity, which by perturbation theory in r²SCAN is 5.92, the mean of the principal values 5.83, 5.83 and 6.11.", "In exact theory, taking an electron out of the highest filled level costs just that level's depth. A solid's bands are too spread out to show whether a hybrid obeys this, so it is asked of the function. In a cell of 33 atoms, with 0.34 eV added for the hole's periodic images, taking the electron out cost 0.14 eV more than the depth at a share of 27%, and 0.01 eV more than the depth at a share of 35%. A straight line through those gives the tuned share, 35.9%. An error of a tenth in the images' term would move that by 2.1 points.", "Band gap in the tuned hybrid, with spin–orbit coupling: 2.29 eV, indirect, from a point near k = (0.56, 0, 0) to the zone-boundary point k = (0.5, 0.5, 0). At their nearest, the two edges' k-points lie 0.26 Å⁻¹ apart. The least direct gap is 2.33 eV, at a point near k = (0.5, 0, 0). Without the coupling the band gap is 2.36 eV. The change that the coupling makes was found on a coarser k-mesh. Here k is in the reciprocal axes of the conventional cell.", "This crystal may have f levels at a band edge. None of the solids behind this hybrid's stated error does, so its error here may be larger."]}, "run_times": {"this_calculation": ["Our DFT code, r²SCAN DFPT permittivity and Born charges with their ground state (11 atoms, 72 k-points, further k-points of its own for the field's response): 35 s on 16 vCPUs (AMD EPYC).", "pydefect, image-charge correction: 2 s on 4 vCPUs (AMD EPYC).", "Our DFT code, PBE-based global hybrid single point with band energies, 2 runs (11 atoms): 60 s (16 k-points, bands at 5 k-points) and 3.9 min (45 k-points, bands at 8 k-points) on 16 vCPUs (AMD EPYC).", "Our DFT code, range-separated hybrid single point, 2 runs (11 atoms): 29 s (16 k-points) and 1.8 min (45 k-points) on 16 vCPUs (AMD EPYC).", "Our DFT code, r²SCAN+SOC single point with band energies (11 atoms, 24 k-points, with a search for the band edges over many further k-points): 35 s on 16 vCPUs (AMD EPYC).", "Our DFT code, PBE-based global hybrid+SOC single point with band energies (11 atoms, 16 k-points, bands at 2 k-points): 4.7 min on 32 vCPUs (AMD EPYC)."]}}